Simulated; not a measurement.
{"formula": "CrFe6Al5", "space_group": "Cmmm", "property": "magnetic ground state among collinear orders", "method": {"name": "r²SCAN", "program": "dft", "known_error": "On metals of V to Ni other than oxides and halides in our tests, it told rightly whether a magnet has a net moment or is an antiferromagnet in 82 of 96, made strong magnets' net moments 14% too large on average, and gave moments to 13 of 22 that have no magnetic order. Its competing phases and elements may have used any of our builds. Put on one zero, their energies agreed within 0.13 meV per atom in nine of ten, but about one magnetic run in fifty ended in another state."}, "notes": ["The moments are spins alone, and a site's is that within a sphere whose radius is about 0.4 of its atom's shortest bond.", "A label such as Fe1 counts that element's sites, in the structure's order.", "r²SCAN puts the magnetic metals Cr, Fe and Co too low in energy beside many of their compounds, so one that has been made can seem unstable, most of all where that element is among its competing phases.", "Plain r²SCAN's moments in the antiferromagnetic metals that we tested were about right where the measured ones are large, but 1 to 2 μB too high where those are about 2 μB or less. Plain r²SCAN also gives moments, small or large, to many metals that have no magnetic order."], "caution": "Some of these results are doubtful; see the notes after them.", "structure": {"cell": {"a": 4.207, "b": 12.78, "c": 5.562}, "sites": [["Cr", "2a", 0, 0, 0], ["Fe", "4l", 0, 0.5, 0.2567], ["Fe", "8n", 0, 0.1665, 0.2461], ["Al", "2d", 0, 0, 0.5], ["Al", "4i", 0, 0.3375, 0], ["Al", "4j", 0, 0.3309, 0.5]], "relaxed_in": "r²SCAN", "starting_structure": "a calculated one from the Alexandria database"}, "values": {"magnetic_order": "antiferromagnetic", "kind_of_order_is_decided_in_this_method": true, "net_moment_μB_per_formula_unit": 0.0, "site_moments_μB": {"Cr": [1.98, -1.98], "Fe1": [2.26, -2.26], "Fe2": [2.29, -2.29]}, "list_of_orders": [{"order": "the ground state's order (spins opposed in none of the Cr–Fe2 pairs at 2.53 Å, all of the Cr–Fe1 pairs at 2.54 Å and all of the Fe2–Fe2 pairs at 3.00 Å)", "energy_meV_per_magnetic_atom": -99}, {"order": "spins opposed in all of the Cr–Fe2 pairs at 2.53 Å, none of the Cr–Fe1 pairs at 2.54 Å and all of the Fe2–Fe2 pairs at 3.00 Å", "energy_meV_per_magnetic_atom": -81}, {"order": "spins opposed in none of the Cr–Fe2 pairs at 2.53 Å, all of the Cr–Fe1 pairs at 2.54 Å and none of the Fe2–Fe2 pairs at 3.00 Å", "energy_meV_per_magnetic_atom": -68}, {"order": "parallel spins (0.6 μB on Cr)", "energy_meV_per_magnetic_atom": 0}, {"order": "Cr opposed to Fe (spins opposed in all of the Cr–Fe2 pairs at 2.53 Å, all of the Cr–Fe1 pairs at 2.54 Å and none of the Fe2–Fe2 pairs at 3.00 Å) (2.5 μB on Cr)", "energy_meV_per_magnetic_atom": 0.3}]}, "ground_state": {"method": "r²SCAN", "program": "dft", "energy_above_hull_meV_per_atom": 126}, "notes_on_the_results": {"notes": ["By their coarse meshes of k-points, the list's energies can be several meV off.", "Spins are opposed in all of the Cr–Fe1 pairs at 2.54 Å and in none of the Fe1–Fe1 pairs at 2.71 Å. The spins form alternating (100) layers, 2.1 Å apart.", "This is the lowest state found from 53 collinear starts. The list's distances and energies, per Cr or Fe atom, are from rougher runs with fewer k-points, on one structure close to the final one. With the two compared states relaxed and with the full k-points, this state lies 74 meV per Cr or Fe atom below the state that parallel spins led to. Some spins of a parallel start turned over by themselves, so there is no relaxed parallel state to compare with. The list leaves out further states, from −27 up."]}}